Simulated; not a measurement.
{"formula": "La2Rh4SnGe3", "space_group": "P-4m2", "property": "Mössbauer parameters", "of": {"nucleus": "119Sn"}, "method": {"name": "r²SCAN", "program": "dft", "known_error": "In our tests its isomer shifts missed 27 measured ones by 0.12 mm/s on average, and its splittings were typically a quarter off, and too large for tin(II)."}, "notes": ["The parameters are for atoms at rest. Velocities are for the γ ray of 23.87 keV. The splitting has the sign of eQVzz, for the excited level's tabulated quadrupole moment Q of −132 mb (Stone, IAEA, INDC(NDS)-0833, 2021).", "The isomer shift is against CaSnO₃ or SnO₂, from the density at the nucleus by a straight line that is fitted to the measured shifts of 27 sites. How well it ranks similar crystals hasn't been tested.", "Spin–orbit coupling is left out, which can move the gradients at and beside Sn. In our tests it moved some heavy elements' by next to nothing, and Bi's in Bi₂Se₃ by over half."], "structure": {"cell": {"a": 4.309, "c": 10.401}, "sites": [["La", "2g", 0, 0.5, 0.2469], ["Rh", "1a", 0, 0, 0], ["Rh", "1b", 0.5, 0.5, 0], ["Rh", "2g", 0, 0.5, 0.6409], ["Sn", "1c", 0.5, 0.5, 0.5], ["Ge", "1d", 0, 0, 0.5], ["Ge", "2g", 0, 0.5, 0.877]], "relaxed_in": "r²SCAN", "starting_structure": "a calculated one from the Alexandria database"}, "values": {"sites": {"Sn": {"isomer_shift_mm_per_s": 1.7, "quadrupole_splitting_mm_per_s": 1.18, "Vzz_1e21_V_per_m2": -14.2, "asymmetry": 0, "Vzz_axis": "along c"}}}, "ground_state": {"method": "r²SCAN", "program": "dft", "energy_above_hull_meV_per_atom": 30, "magnetic_order": "none"}, "notes_on_the_results": {"notes": ["By Löwdin's projections, Sn's valence shell holds 1.30 s and 2.64 p electrons, of which the p orbital along the axis of Vzz holds 1.00 electrons, and the two across it 0.82 each on average. These counts move charge from anions to cations, so they compare only between sites with like neighbours, and to about 0.03 electron. In our tests an imbalance of under 0.2 electron followed the gradient poorly. In a few test crystals an s electron was worth about +3.6 mm/s of shift, and a p electron −0.4."]}, "run_times": {"this_property": ["r²SCAN single point with electric field gradients (10 atoms, 2,000 k-points): 27 s on 16 vCPUs (AMD EPYC).", "r²SCAN single point with electric field gradients (10 atoms, 968 k-points): 54 s on 4 vCPUs (AMD EPYC).", "r²SCAN single point (10 atoms, 432 k-points): 36 s on 4 vCPUs (AMD EPYC).", "Together these used 13 vCPU-minutes."]}}